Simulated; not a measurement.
{"formula": "La3Si3Cl2", "space_group": "C2/m", "property": "surface energy and work function", "of": {"face": "(1 0 0)", "termination": "Cl, with Cl at 1.26 Å beneath it as cut"}, "method": {"name": "r²SCAN+rVV10 on a slab", "program": "dft", "known_error": "In our r²SCAN tests, work functions were 0.2 eV too low on average and up to 0.7 (37 faces of 16 crystals), and five elements' mean surface energies within 21% of measurement; compounds' are untested."}, "notes": ["The surface stress is rough: in our test on one face of a metal, it went from 0.8 to 1.9 N/m with the mesh and the thickness.", "The cut isn't flat, but goes round some atoms.", "The cut breaks 17.7 La–Cl (3.02 to 3.05 Å) bonds per nm², for the two new faces together.", "The slab is bare and stoichiometric. A learned potential (PET-OMat) chose its cut and starting positions, from which r²SCAN+rVV10 relaxed it. A reconstruction may have been missed, and no other thickness was tried."], "values": {"surface_energy_J_per_m2": 0.7, "work_function_eV": 3.87, "tensile_surface_stress_averaged_over_directions_N_per_m": 0.3, "outer_atoms_move_out_from_slab_middle_A": {"Cl": -0.28}}, "structure": {"cell": {"a": 18.078, "b": 4.248, "c": 10.621, "beta": 97.96}, "sites": [["La", "4i", 0.0359, 0, 0.3305], ["La", "4i", 0.1167, 0, 0.9908], ["La", "4i", 0.1806, 0, 0.6483], ["Si", "4i", 0.4116, 0, 0.2229], ["Si", "4i", 0.4356, 0, 0.4491], ["Si", "4i", 0.4814, 0, 0.8886], ["Cl", "4i", 0.2032, 0, 0.3724], ["Cl", "4i", 0.2735, 0, 0.892]], "relaxed_in": "r²SCAN+rVV10", "starting_structure": "a calculated one from the Materials Project", "slab": {"atoms": 32, "thickness_A": 17.9, "surface_cell": {"a": 4.25, "b": 10.62, "gamma": 90.0}}}, "ground_state": {"method": "r²SCAN+rVV10", "program": "dft", "energy_above_hull_meV_per_atom": 0, "magnetic_order": "none"}, "run_times": {"this_property": ["The learned potential PET-OMat, first guess at the structure, which DFT may not use (16 atoms): 13 s on 4 vCPUs (AMD EPYC).", "The learned potential PET-OMat, screening and relaxations of candidate slabs, 3 runs (at most 112 atoms): from 31 s (1 face) to 4.3 min (16 faces) on 16 vCPUs (AMD EPYC), summing to 5.8 min.", "r²SCAN+rVV10 relaxation in a fixed cell, 4 runs (cell with vacuum): from 29 s (16 atoms, 36 k-points, 5 steps) to 3.5 min (80 atoms, 9 k-points, 8 steps) on 16 vCPUs (Intel Xeon), summing to 8.4 min.", "r²SCAN+rVV10 single point, 7 runs: from 42 s (16 atoms, 78 k-points, cell with vacuum) to 6.8 min (80 atoms, 20 k-points, cell with vacuum) on 16 vCPUs (Intel Xeon), summing to 16 min.", "r²SCAN+rVV10 single point with band energies (16 atoms, 78 k-points, bands at 24 k-points, cell with vacuum): 50 s on 16 vCPUs (Intel Xeon).", "Together these used 8.3 vCPU-hours.", "These runs were for 4 cuts of its faces together."]}}